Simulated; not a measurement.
{"film": "TiAl", "face": "γ-TiAl(110)", "precursor": "Ti(N(CH3)2)3Cp", "co_reactants": ["AlI3", "H2"], "abbreviations": {"CpH": "cyclopentadiene, C5H6", "Cp": "cyclopentadienyl, C5H5"}, "about": "A calculated cycle of thermal atomic layer deposition (ALD), in growth on one face of the film itself, so it says nothing of nucleation on another material. Its values are calculated, and use a measurement only where they say so. The precursor and the process may never have been tried, and volatility wasn't calculated. * marks an adsorbed species, (g) a gas and (s) a solid. Formulas show which atoms are joined, and no multiple bonds.", "caveat": "In rev-vdW-DF2's tests of this slab with Cl, CO and an adatom, a finer k-mesh than the energies' moved an energy of adsorption by up to 0.02 eV (1.3%), a wider cell (where the site was the same) by 0.02 eV (1.4%), and more held layers by 0.09 eV (6.0%), where the percentages are of those energies' mean size. The film is taken to be this form of the crystal, though it may grow in another, or be amorphous. The clean slab has no moment in rev-vdW-DF2, but r²SCAN+rVV10 has a magnetic state that is 5 meV an atom lower, which isn't used.", "series": ["Thermal ALD on γ-TiAl(110) with AlI3 and then H2, in which the metal's precursor changes", "Thermal ALD on γ-TiAl(110) from Ti(N(CH3)2)3Cp, in which the co-reactant changes", "Thermal ALD from Ti(N(CH3)2)3Cp and AlI3 and then H2, in which the film or its face changes"], "conditions": "Ti(N(CH3)2)3Cp at 10 Pa for 2 s, then AlI3 at 100 Pa for 10 s, then H2 at 100 Pa for 10 s, each followed by 5 s in vacuum. Single AlI3 units are in equilibrium with larger molecules, which are taken to land as such units with no barrier.", "method": {"slab": "The slab was cut from the crystal at rev-vdW-DF2's lattice (a = 2.808, c = 4.064 Å), and is 8.4 Å thick, with its lowest 57% of atoms held and Al outermost. Its indices are those of the usual four-atom cell, whose a is √2 times that one. In rev-vdW-DF2 it had the lowest surface energy, by only 1 to 3%, of 8 endings of 5 low-index faces that aren't polar, each in its smallest cell, at chemical potentials midway between those of the film's equilibria with its two neighbouring solids.", "dft": "Plane-wave PAW DFT in our DFT code. Each adsorbed fragment and each step was calculated alone on a slab about 11 to 14 Å wide. Learned potentials proposed poses and paths, and rev-vdW-DF2 gave the structures and the adsorbates' harmonic vibrations. r²SCAN+rVV10, optB88-vdW and RPBE are single points on those. optB88-vdW is close kin to rev-vdW-DF2, so their agreement shows little. RPBE has no dispersion, and can leave a molecule unbound on those structures, which acts as a false barrier to its landing, so its kinetics means little for bulky precursors. r²SCAN+rVV10 would make this slab a magnet, so for states with a moment it ran without spin, and rev-vdW-DF2's change with spin was added. ", "network": "The steps were listed by rule: the loss of each ligand, the scissions of small fragments, chosen transfers of H and of ligands, and the ways to volatile products. A step outside that list may be faster. A metal complex or silane that any of our cycles doses is taken only in the pose in which it lands, even where a step makes it on the face. Some have a form that is lower by 0.2 to about 2 eV, so such a step can be far too slow. A larger ligand breaks down only by the one or two routes that a rough search with the learned potential PET-MAD found easiest, and takes H in one order. That choice matters: for one Ru precursor, adding other cycles' carbon fragments cut the growth 7 to 600 times, and the precursor's own deposition thousands of times. The co-reactant by itself runs on all this cycle's steps, which depend on the precursor's ligands, so its own deposit, and whether growth counts as self-limited, can differ greatly between cycles on one face.", "rates": "Harmonic transition-state theory, on the adsorbates' own modes less a saddle's lowest, with those under 50 cm⁻¹ raised to that, and ideal gases with their full entropy. There's no tunnelling, and equivalent paths count once. Diffusion and a molecule's landing in its adsorbed state are assumed to have no barrier. An atom joins or leaves a solid, with no barrier, as a bare adatom. On a flat face a lone one usually lies well above the solid, so the last ligand may leave more easily at a real step or island. A metal atom can also do so with one of the face's O, as at a kink, and in a further run with one halogen. Either can give etching, which may or may not be real. Where DFT's layers of a compound film's own elements, or of Al or Zn, gather into islands, atoms also pass straight between those and the solids, which can speed etching as well as growth, though a step's values are a lone adatom's. Other atoms first have to leave theirs.", "simulation": "Our own mean-field rate equations, with 15 sites a nm² and nothing fitted to measurements, ran from the clean face for up to 100 cycles. Residues can go on building up for thousands, so even a growth that isn't marked as still changing may later fall, or stop. By-products never return, one with a metal, Si or B but no C or H leaves no faster than its vapour pressure in that functional allows (where it isn't also a reactant, and the calculated solids and 100 Pa of O2 can make it up; RPBE's is often many powers of ten above the others', and can give false etching), and the face keeps its structure. In a cycle, residues stay on top and block the face, and a solid that their chemical potentials favour is only noted. The precursor was also run by itself, on the steps that all its cycles on this face share, and once more with its metal's carbides, nitrides, oxides and phosphides free to grow and one atomic layer of the film within reach. Any carbon of its own can also become graphite, with no barrier, in a third such run, and in no other. In those three its own O, and its N except on a nitride, are crowded as its other fragments are. No other solid has a surface of its own, so the model can miss the growth of an oxide that ends a real window. The cycles ended sooner only where they repeated exactly, or were very slow to integrate. Any others are marked as still changing if their deposit varied by over 5% plus 0.005 atoms a nm² in the last 30, unless they swing. A swing's mean can depend on the time steps. The metal and each calculated compound of the film's two elements can grow, with no barrier to nucleation or to mixing, though a bare metal atom reaches a compound only through its pure solid, and one atomic layer of the earlier film can react in each cycle, or in the whole of a reactant's run by itself. Many windows rest on that depth. Bare foreign adatoms that are under 1e-20 a site name no solid, unless the face also holds islands of them, or bare carbon chains. A gas whose solids weren't calculated is assumed to have another halide's vapour pressure: TiI3 takes TiBr3's and TiI4 takes TiBr4's. In rev-vdW-DF2 at 300 °C, 37 pairs of one metal's like chlorides, bromides and iodides, of which at least one was under 100 Pa, differed by a mean 0.8 powers of ten (6% of the free energy of vaporisation), and Mo's and Rh's fluorides by up to 4.", "crowding": "A fragment's binding weakens as in DFT's layers of it, or of one with the same two or more atoms other than H, and steeply beyond the densest, which a small cell can make too sharp for a large ligand. Any other, and NH3, is raised by the layer's spreading pressure times its van der Waals footprint, and if it's volatile by at most its binding. Any attraction in DFT's layers is left out, unless single atoms gather into islands. A gas with a calculated vapour pressure counts as volatile above 1e-4 Pa, a sharp switch that can itself start or stop the growth. Only this cycle's own layers lend their curves, so another cycle on this face may crowd the same fragment differently. A molecule that may lie on top of the layer takes almost no room, so one that evaporates slowly can pile up past a layer. A metal complex's saddle is raised as its reactants are, and any other by the mean of its two sides. There are no hydrogen bonds between unlike species, so NH3 and H2O are hindered too much. In 5678 of our rev-vdW-DF2 calculations of a fragment or a saddle in a layer of another, made after this rule was chosen, the mean rise was 0.52 eV, and 0.80 eV by this rule, whose mean error was 0.50 eV (77% of the rises' mean size). 40% of those layers were of O, CO, Cl or F, and 75% on pure metals. A full layer can jam, since a step's products need their whole size in it, which can give a false lack of growth. Growth can be very sensitive to those sizes: making one residue 7% smaller cut one cycle's a hundredfold, and giving fragments that differ only in H their own sizes, in place of one, moved some onsets by over 200 K, in several functionals alike. The model also assumes that H crowds only H, that bare metal atoms crowd only each other, that a co-reactant's own O, N, halogen, Si, B, Al or Zn species crowd only each other (but for O beside a halide or oxide precursor), and that all the rest crowd each other. In DFT's layers those groups do crowd each other. The assumption stands in for a real layer's defects and for reactions on top of it, so the groups' amounts can add up to more than a real face holds. One further run has a single group. Where a layer was calculated in two cells, and its lone fragment binds more strongly in the wider one than in the narrower, that gain is left out, as is any smaller repulsion."}, "checks_against_measurements": ["This model missed our pass mark against published processes (70% of each outcome right, and temperatures within 50 K, better than guessing their median and 75% in order). So did an earlier version, whose cases guided its changes. It ran at its own doses, on flat faces, and is fitted to no case, but wasn't built blind to any. Growth counted, self-limited or not, at any temperature that the paper tried, unless one foreign solid stayed favoured. The figures are rev-vdW-DF2's. Its new cases are too few for a pass. Of 6 processes that grew the metal, it grew it in 3, but all of those are just old cases with one more dose. In 6 that grew an oxide or a nitride, it grew no metal, but nothing else either. For 7 precursors, its temperatures of decomposition were a mean 219 K from the published ones (42% of the absolute temperature; +162 K with its sign), or 120 K (23%; +40 K) if their carbon can become graphite, against 85 K for guessing their median. Many of the published ones are only upper bounds, and one is disputed. On the old cases, which are no test of the changes, it grew the metal in 19 of the 24 that did (RPBE in 4, and rev-vdW-DF2 in 2 if every adsorbate crowds every other), and wrongly in 3 of the 11 that didn't. It was off by 78 K (16%; +58 K) in 18 lowest reported temperatures of growth, against 47 K for guessing, and by 267 K (50%; +255 K) in 8 of decomposition, or 126 K (24%; +37 K) with graphite, against 86 K. Temperatures outside 50 to 650 °C count as those ends, and without graphite 9 of the 15 precursors didn't decompose below 650 °C. Most of the processes that grew the metal burn the ligands of Ru, Rh or Ir, and none confirms the model's growth from a chloride, or of a silicide or an aluminide.", "Against the tabulated enthalpies of 26 whole reactions of 12 precursors (halides, carbonyls and RuO₄), for each molecule of precursor, the mean absolute error was 1.57 eV (47% of the mean size) in rev-vdW-DF2, 1.59 (47%) in r²SCAN+rVV10, 1.94 (57%) in optB88-vdW and 1.76 (52%) in RPBE. Every one was too far uphill in every method, so the methods' spread doesn't show this error. VASP repeated three of them in all but RPBE, and was a further 0.05 to 0.36 eV uphill (2% to 13% of the error). In rev-vdW-DF2, 93 differences between them of over 0.3 eV (5.1 on average) were 15% off, and 95% had the right sign. So rev-vdW-DF2 missed our pass mark (0.5 eV and 15%). For 3 that burn two precursors' ligands, the mean absolute error was 5.53 eV (8.9% of the mean size) in rev-vdW-DF2, 4.46 (7.1%) in r²SCAN+rVV10, 5.67 (9.1%) in optB88-vdW and 4.88 (7.8%) in RPBE. So rev-vdW-DF2 missed our pass mark (the same).", "Against 15 barriers of small molecules on Ru, Rh, Ir and NiAl, derived from measurements (three are those of functionals that match molecular beams, one of them RPBE), the mean absolute error was 0.41 eV (46% of the mean size) in rev-vdW-DF2, 0.50 (55%) in r²SCAN+rVV10, 0.35 (39%) in optB88-vdW and 0.16 (18%) in RPBE. On average rev-vdW-DF2 put the 7 from the gas 0.56 eV (77%) too low, the 5 splittings on the surface 0.29 eV (31%) too low and the 3 recombinations 0.28 eV (22%) too high. In rev-vdW-DF2, 29 differences between them of over 0.2 eV (0.87 on average) were 58% off, and 86% had the right sign. So rev-vdW-DF2 missed our pass mark (0.2 eV and 25%, with differences under 50% off and 85% right in sign). RPBE met it. Trends between faces are barely tested. No measured case had a halogen, a precursor or a large ligand, or was on Mo or a silicide.", "Against 9 binding energies of H, O and small molecules on Ru, Rh and Ir, derived from measurements, the mean absolute error was 0.33 eV (29% of the mean size) in rev-vdW-DF2, 0.49 (43%) in r²SCAN+rVV10, 0.33 (29%) in optB88-vdW and 0.29 (25%) in RPBE. In rev-vdW-DF2, all of them were too strong. RPBE's error is mostly that of NH₃ and two alkanes, which it binds too weakly or not at all. In rev-vdW-DF2, 7 differences between them of over 0.2 eV (0.61 on average) were 25% off, and 100% had the right sign. So rev-vdW-DF2 missed our pass mark (0.2 eV and 25%, with differences under 50% off and 85% right in sign). Trends between faces are barely tested. No measured case had a halogen, a precursor or a large ligand, or was on Mo or a compound."], "this_network": {"fragments": 105, "steps": {"with a saddle": 144, "with no saddle on their lowest proposed path": 5, "with an estimated top": 5, "dropped, since a fragment of theirs falls apart by itself": 1, "left out for want of a value": 1}, "layers": 17, "left_out": ["AlI* + H* → Al* + HI*"]}, "how_steps_are_given": "Each functional's list is the reaction energy and the barrier (electronic, in eV), and log10 of the rate constant per second at 200, 300 and 400 °C. All are for the bare face, and count from reactants that lie apart, so crowding changes them. A rate is the constant times each reactant's coverage, and a landing's is for one site at its dose's pressure. The bonds and the prefactor are rev-vdW-DF2's, and the prefactor goes with the electronic barrier at 300 °C. The lists of fastest steps rank only scissions, chosen transfers and desorption, and not additions or most other reverse steps, which may be faster.", "cycle": {"simulation": "rev-vdW-DF2's at 400 °C", "outcome": "etching, with solid TiC favoured; a dose converts or removes nearly all of the main solid within reach, so the amounts may depend on that assumed depth", "route": "A closed route for one unit of film, which doesn't run at any useful rate. It's pieced together from the commonest steps in any of that simulation's cycles, with a preference for taking up a co-reactant and for ordinary by-products.", "net": {"reaction": "Ti(N(CH3)2)3Cp(g) + [AlI3]2(g) + 3/2 H2(g) → TiAl(s) + AlCp(g) + 3 CH3NCH2(g) + 6 HI(g)", "electronic energy, and free energy at 200, 300 and 400 °C with each gas at 1 bar, in eV": {"rev-vdW-DF2": [12.29, 6.84, 5.87], "r²SCAN+rVV10": [13.45, 7.99, 7.02, 6.06], "optB88-vdW": [12.8, 7.34, 6.37, 5.41], "RPBE": [10.54, 5.09, 4.12, 3.15]}, "by_other_methods": {"about": "Enthalpy at 298 K, partly from measurement. The gases and the solid's free atoms are in each method, in Gaussians, with rev-vdW-DF2's vibrations. The atoms condense by their elements' measured enthalpies of sublimation (CRC Handbook, 2000), and a compound forms from its elements in rev-vdW-DF2. It has no spin–orbit coupling, whose lowering of a heavy atom would put deposition further downhill. No rate or simulation uses it. Against the tabulated enthalpies of 12 reductions of gaseous halides and oxides by H₂, the mean absolute error was 0.46 eV (20% of the mean size) in ωB97M-V, 0.55 (23%) in ωB97M(2) and 0.35 (15%) in CCSD(T). So ωB97M-V missed our pass mark (0.5 eV and 15%). On the 26 reactions by which the slabs' methods were checked, the mean absolute error was 0.72 eV (21% of the mean size) in ωB97M-V, 0.85 (25%) in ωB97M(2) and 0.32 (9.4%) in CCSD(T). On the 3 that burn ligands, the mean absolute error was 1.68 eV (2.7% of the mean size) in ωB97M-V, 1.68 (2.7%) in ωB97M(2) and 0.32 (2.1%) in CCSD(T) (on the 1 that gave a value). No scored case had Rh or Ir.", "enthalpy_at_25_°C_eV": {"CCSD(T)": 12.21, "ωB97M-V": 11.22, "ωB97M(2)": 11.99}}}, "doses": [{"dose": "Ti(N(CH3)2)3Cp", "sum": "2 TiAl(s) + Ti(N(CH3)2)3Cp(g) → Ti3Al(s) + AlCp(g) + 3 CH3NCH2(g) + 3/2 H2(g)", "steps": [{"step": "Ti(N(CH3)2)3Cp(g) → Ti(N(CH3)2)3(Cp)*", "rev-vdW-DF2": [-1.05, 0.0, 3.7, 3.7, 3.6], "r²SCAN+rVV10": [-1.14, 0.0, 3.7, 3.7, 3.6], "optB88-vdW": [-1.19, 0.0, 3.7, 3.7, 3.6], "RPBE": [0.54, 0.54, -10.3, -9.0, -8.1]}, {"step": "Ti(N(CH3)2)3(Cp)* → Ti(N(CH3)2)3* + (Cp)*", "note": "Its lowest proposed path only rose, with no saddle, so the barrier is a lower bound for that path.", "rev-vdW-DF2": [-0.98, 0.65, 5.7, 6.9, 7.7], "r²SCAN+rVV10": [-1.02, 0.67, 5.4, 6.7, 7.5], "optB88-vdW": [-0.92, 0.64, 5.9, 7.0, 7.8], "RPBE": [-0.76, 0.9, 3.0, 4.6, 5.8], "log10_prefactor": 12.6}, {"step": "Ti(N(CH3)2)3* → Ti(N(CH3)2)2* + N(CH3)2*", "rev-vdW-DF2": [0.0, 1.02, 2.4, 4.2, 5.5], "r²SCAN+rVV10": [0.09, 1.14, 1.1, 3.1, 4.6], "optB88-vdW": [0.04, 1.03, 2.3, 4.1, 5.4], "RPBE": [-0.04, 1.06, 2.0, 3.9, 5.2], "bonds_at_the_saddle": "Ti–N 3.17 Å", "log10_prefactor": 13.1}, {"step": "Ti(N(CH3)2)2* → Ti(CH3NCH2)(N(CH3)2)* + H*", "rev-vdW-DF2": [-0.28, 0.52, 8.4, 9.1, 9.7], "r²SCAN+rVV10": [-0.32, 0.56, 7.9, 8.8, 9.4], "optB88-vdW": [-0.26, 0.55, 8.1, 8.9, 9.5], "RPBE": [-0.14, 0.59, 7.6, 8.5, 9.2], "bonds_at_the_saddle": "C–H 1.59 Å", "log10_prefactor": 13.7}, {"step": "Ti(CH3NCH2)(N(CH3)2)* → Ti(N(CH3)2)* + CH3NCH2*", "rev-vdW-DF2": [1.08, 1.75, -5.6, -2.3, -0.1], "r²SCAN+rVV10": [1.22, 1.97, -7.9, -4.3, -1.7], "optB88-vdW": [1.15, 1.69, -1.8, 0.4], "RPBE": [1.35, 1.77, -5.8, -2.5, -0.2], "bonds_at_the_saddle": "Ti–N 3.69 Å", "log10_prefactor": 13.1}, {"step": "Ti(N(CH3)2)* → Ti(CH3NCH2)* + H*", "rev-vdW-DF2": [-0.36, 0.54, 8.2, 9.0, 9.5], "r²SCAN+rVV10": [-0.4, 0.56, 7.9, 8.8, 9.4], "optB88-vdW": [-0.33, 0.58, 7.7, 8.6, 9.2], "RPBE": [-0.16, 0.64, 7.1, 8.1, 8.8], "bonds_at_the_saddle": "C–H 1.61 Å", "log10_prefactor": 13.7}, {"step": "Ti(CH3NCH2)* → Ti* + CH3NCH2*", "rev-vdW-DF2": [1.03, 1.69, -5.1, -2.0, 0.2], "r²SCAN+rVV10": [1.15, 1.94, -7.7, -4.1, -1.6], "optB88-vdW": [1.06, 1.69, -5.0, -1.9, 0.3], "RPBE": [1.29, 1.87, -7.0, -3.5, -1.1], "bonds_at_the_saddle": "Ti–N 2.95 Å", "log10_prefactor": 12.9}, {"step": "N(CH3)2* → CH3NCH2* + H*", "rev-vdW-DF2": [0.08, 1.21, 1.8, 3.8, 5.2], "r²SCAN+rVV10": [0.04, 1.27, 1.1, 3.2, 4.7], "optB88-vdW": [0.16, 1.28, 1.1, 3.2, 4.6], "RPBE": [0.51, 1.42, -0.4, 1.9, 3.6], "bonds_at_the_saddle": "C–H 1.54 Å", "log10_prefactor": 14.4}, {"step": "CH3NCH2* → CH3NCH2(g)", "times": "3", "rev-vdW-DF2": [1.55, 1.55, 2.1, 6.9], "r²SCAN+rVV10": [1.66, 1.66, 1.0, 3.9, 6.0], "optB88-vdW": [1.52, 1.52, 2.4, 5.1, 7.0], "RPBE": [0.44, 0.44, 13.0, 13.1, 13.1], "log10_prefactor": 18.5}, {"step": "2 H* → H2*", "times": "3/2", "rev-vdW-DF2": [1.09, 1.64, -3.6, -0.4, 1.8], "r²SCAN+rVV10": [1.23, 1.78, -5.1, -1.7, 0.7], "optB88-vdW": [1.04, 1.61, -3.3, -0.1, 2.0], "RPBE": [0.81, 1.47, -1.8, 1.0, 3.1], "bonds_at_the_saddle": "H–H 0.78 Å", "log10_prefactor": 14.0}, {"step": "H2* → H2(g)", "times": "3/2", "rev-vdW-DF2": [0.05, 0.05, 11.7, 11.6, 11.5], "r²SCAN+rVV10": [0.04, 0.04, 11.8, 11.7, 11.6], "optB88-vdW": [0.06, 0.06, 11.6, 11.5, 11.5], "RPBE": [0.0, 0.0, 12.2, 12.0, 11.9], "log10_prefactor": 12.0}, {"step": "Ti* → Ti(s)", "reaction_energy_eV": {"rev-vdW-DF2": -0.58, "r²SCAN+rVV10": -0.61, "optB88-vdW": -0.57, "RPBE": -0.46}}, {"step": "3/2 TiAl(s) → 1/2 Ti3Al(s) + Al*", "times": "4/3", "reaction_energy_eV": {"rev-vdW-DF2": 0.91, "r²SCAN+rVV10": 1.05, "optB88-vdW": 0.88, "RPBE": 0.95}}, {"step": "3 Ti(s) + Al* → Ti3Al(s)", "times": "1/3", "reaction_energy_eV": {"rev-vdW-DF2": -1.37, "r²SCAN+rVV10": -1.55, "optB88-vdW": -1.34, "RPBE": -1.4}}, {"step": "AlCpI* → Al(Cp)* + I*", "rev-vdW-DF2": [0.1, 0.1, 11.6, 11.8, 11.9], "r²SCAN+rVV10": [0.03, 0.09, 11.5, 11.6, 11.7], "optB88-vdW": [0.13, 0.13, 11.7, 11.8, 11.9], "RPBE": [-0.08, 0.08, 11.5, 11.7, 11.8], "bonds_at_the_saddle": "Al–I 3.33 Å", "log10_prefactor": 12.7}, {"step": "Al(Cp)* → AlCp(g)", "rev-vdW-DF2": [2.02, 2.02, -4.6, -1.1, 1.4], "r²SCAN+rVV10": [2.45, 2.45, -9.1, -4.8, -1.8], "optB88-vdW": [1.95, 1.95, -3.8, -0.4, 1.9], "RPBE": [1.39, 1.39, 2.1, 4.5, 6.1], "log10_prefactor": 16.7}, {"step": "Al* + I* → AlI*", "rev-vdW-DF2": [-0.74, 0.03, 12.0, 12.1, 12.1], "r²SCAN+rVV10": [-0.89, 0.06, 11.7, 11.8, 11.9], "optB88-vdW": [-0.74, 0.03, 12.0, 12.0, 12.1], "RPBE": [-0.85, 0.0, 12.5, 12.4, 12.4], "bonds_at_the_saddle": "Al–I 3.29 Å", "log10_prefactor": 12.3}, {"step": "AlI* + (Cp)* → AlCpI*", "rev-vdW-DF2": [-0.21, 0.17, 10.4, 10.7, 10.9], "r²SCAN+rVV10": [-0.23, 0.18, 10.2, 10.5, 10.8], "optB88-vdW": [-0.19, 0.18, 10.2, 10.6, 10.8], "RPBE": [-0.08, 0.3, 9.0, 9.5, 9.9], "bonds_at_the_saddle": "Al–C 2.73 Å", "log10_prefactor": 12.1}]}, {"dose": "AlI3", "sum": "Ti3Al(s) + [AlI3]2(g) → 3 TiAl(s) + 6 I*", "steps": [{"step": "[AlI3]2(g) → 2 AlI2* + 2 I*", "note": "No minimum was found for AlI3*, whose pieces stand for it.", "rev-vdW-DF2": [-3.71, 0.0, 3.1, 1.4, 0.2], "r²SCAN+rVV10": [-3.8, 0.0, 4.0, 2.5, 1.1], "optB88-vdW": [-3.62, 0.0, 3.4, 1.7, 0.4], "RPBE": [-2.27, 0.0, -0.9, -1.9, -2.6]}, {"step": "AlI2* → AlI* + I*", "times": "2", "rev-vdW-DF2": [0.17, 0.22, 10.1, 10.5, 10.8], "r²SCAN+rVV10": [0.19, 0.25, 9.7, 10.2, 10.5], "optB88-vdW": [0.16, 0.21, 10.1, 10.5, 10.8], "RPBE": [0.13, 0.24, 9.9, 10.3, 10.6], "bonds_at_the_saddle": "Al–I 3.24 Å", "log10_prefactor": 12.4}, {"step": "AlI* → Al* + I*", "times": "2", "rev-vdW-DF2": [0.74, 0.77, 4.5, 5.9, 6.9], "r²SCAN+rVV10": [0.89, 0.95, 2.6, 4.3, 5.6], "optB88-vdW": [0.74, 0.77, 4.4, 5.9, 6.9], "RPBE": [0.85, 0.85, 3.9, 5.4, 6.5], "bonds_at_the_saddle": "Al–I 3.29 Å", "log10_prefactor": 12.7}, {"step": "1/2 Ti3Al(s) + Al* → 3/2 TiAl(s)", "times": "2", "reaction_energy_eV": {"rev-vdW-DF2": -0.91, "r²SCAN+rVV10": -1.05, "optB88-vdW": -0.88, "RPBE": -0.95}}]}, {"dose": "H2", "sum": "3 H2(g) + 6 I* → 6 HI(g)", "steps": [{"step": "H2(g) → H2*", "times": "3", "rev-vdW-DF2": [-0.05, 0.0, 5.8, 5.7, 5.7], "r²SCAN+rVV10": [-0.04, 0.0, 5.8, 5.7, 5.7], "optB88-vdW": [-0.06, 0.0, 5.8, 5.7, 5.7], "RPBE": [0.0, 0.0, 5.8, 5.7, 5.7]}, {"step": "H2* → 2 H*", "times": "3", "rev-vdW-DF2": [-1.09, 0.55, 4.8, 5.8, 6.5], "r²SCAN+rVV10": [-1.23, 0.55, 4.8, 5.8, 6.5], "optB88-vdW": [-1.04, 0.57, 4.6, 5.6, 6.3], "RPBE": [-0.81, 0.66, 3.6, 4.8, 5.6], "bonds_at_the_saddle": "H–H 0.78 Å", "log10_prefactor": 10.6}, {"step": "H* + I* → HI*", "times": "6", "note": "Its top isn't a converged saddle, but is held where a learned potential's was.", "rev-vdW-DF2": [1.74, 1.81, 0.9], "r²SCAN+rVV10": [1.87, 1.92, -6.0, -2.4, 0.1], "optB88-vdW": [1.74, 1.82, -5.0, -1.6, 0.8], "RPBE": [1.58, 1.6, -2.8, 0.3, 2.4], "log10_prefactor": 14.4}, {"step": "HI* → HI(g)", "times": "6", "rev-vdW-DF2": [0.29, 0.29, 11.8, 12.2, 12.4], "r²SCAN+rVV10": [0.27, 0.27, 12.0, 12.3, 12.6], "optB88-vdW": [0.33, 0.33, 11.4, 11.8, 12.1], "RPBE": [-0.02, 0.0, 13.0, 13.1, 13.1], "log10_prefactor": 14.7}]}]}, "competing_reactions": {"fastest_steps_of_each_reactant_and_ligand": {"Ti(N(CH3)2)3(Cp)*": [{"step": "Ti(N(CH3)2)3(Cp)* → Ti(N(CH3)2)3Cp(g)", "rev-vdW-DF2": [1.05, 1.05, 10.1, 11.8, 13.0], "r²SCAN+rVV10": [1.14, 1.14, 9.1, 11.0, 12.3], "optB88-vdW": [1.19, 1.19, 8.6, 10.6, 12.0], "RPBE": [-0.54, 0.0, 13.0, 13.1, 13.1], "log10_prefactor": 21.0}, {"step": "Ti(N(CH3)2)3(Cp)* → Ti(N(CH3)2)3* + (Cp)*", "values": "as above"}, {"step": "Ti(N(CH3)2)3(Cp)* → Ti(N(CH3)2)2(Cp)* + N(CH3)2*", "rev-vdW-DF2": [-1.6, 0.69, 3.8, 5.1, 6.0], "r²SCAN+rVV10": [-1.65, 0.74, 3.3, 4.7, 5.7], "optB88-vdW": [-1.52, 0.68, 3.9, 5.2, 6.1], "RPBE": [-1.05, 0.9, 3.2, 4.4], "bonds_at_the_saddle": "Ti–N 2.91 Å", "log10_prefactor": 11.2}], "H2*": [{"step": "H2* → H2(g)", "values": "as above"}, {"step": "H2* → 2 H*", "values": "as above"}], "N(CH3)2*": [{"step": "N(CH3)2* → CH3NCH2* + H*", "values": "as above"}, {"step": "N(CH3)2* → CH3N* + CH3*", "rev-vdW-DF2": [-0.42, 1.88, -5.5, -2.1, 0.2], "r²SCAN+rVV10": [-0.47, 1.97, -6.5, -3.0, -0.5], "optB88-vdW": [-0.47, 1.84, -5.1, -1.8, 0.5], "RPBE": [-0.35, 1.95, -6.3, -2.8, -0.4], "bonds_at_the_saddle": "C–N 2.12 Å", "log10_prefactor": 14.4}], "(Cp)*": [{"step": "(Cp)* → cyclo[CCHCHCHCH]* + H*", "rev-vdW-DF2": [-0.07, 1.04, 3.3, 6.0], "r²SCAN+rVV10": [-0.07, 1.05, 3.2, 6.0], "optB88-vdW": [0.01, 1.12, 2.5, 4.2, 5.5], "RPBE": [0.5, 1.25, 1.1, 3.1, 4.5], "bonds_at_the_saddle": "C–H 1.56 Å", "log10_prefactor": 14.1}]}, "the_precursor_alone": {"about": "One dose and purge of the precursor on the clean face at 400 °C, in rev-vdW-DF2's simulation.", "gases_given_off_less_taken_up_per_nm2": {"H2(g)": 1.9, "Ti(N(CH3)2)3Cp(g)": -0.17}, "left_on_each_nm2": {"C*": 1.8, "N*": 0.51, "Ti*": 0.12}, "one_of_its_routes": "1/2 TiAl(s) + Ti(N(CH3)2)3Cp(g) → 1/2 Ti3Al(s) + 23/2 H2(g) + 11 C* + 3 N*", "steps": [{"step": "Ti(N(CH3)2)3Cp(g) → Ti(N(CH3)2)3(Cp)*", "values": "as above"}, {"step": "Ti(N(CH3)2)3(Cp)* → Ti(N(CH3)2)3* + (Cp)*", "values": "as above"}, {"step": "Ti(N(CH3)2)3* → Ti(N(CH3)2)2* + N(CH3)2*", "values": "as above"}, {"step": "Ti(N(CH3)2)2* → Ti(N(CH3)2)* + N(CH3)2*", "rev-vdW-DF2": [0.72, 1.15, 0.6, 2.7, 4.1], "r²SCAN+rVV10": [0.85, 1.25, -0.5, 1.8, 3.4], "optB88-vdW": [0.72, 1.17, 0.4, 2.5, 4.0], "RPBE": [0.71, 1.18, 0.3, 2.5, 4.0], "bonds_at_the_saddle": "Ti–N 2.94 Å", "log10_prefactor": 12.8}, {"step": "(Cp)* → cyclo[CCHCHCHCH]* + H*", "values": "as above"}, {"step": "cyclo[CCHCHCHCH]* → cyclo[CCCHCHCH]* + H*", "rev-vdW-DF2": [-1.07, 0.11, 13.0, 13.1, 13.1], "r²SCAN+rVV10": [-1.14, 0.1, 13.0, 13.1, 13.1], "optB88-vdW": [-1.06, 0.13, 12.8, 12.9, 13.0], "RPBE": [-0.97, 0.13, 12.8, 12.9, 13.0], "bonds_at_the_saddle": "C–H 1.51 Å", "log10_prefactor": 14.0}, {"step": "cyclo[CCCHCHCH]* → CCHCHCHC*", "rev-vdW-DF2": [-0.48, 0.24, 10.8, 11.2, 11.5], "r²SCAN+rVV10": [-0.58, 0.23, 10.9, 11.3, 11.5], "optB88-vdW": [-0.52, 0.22, 11.0, 11.3, 11.6], "RPBE": [-0.4, 0.28, 10.4, 10.8, 11.2], "bonds_at_the_saddle": "C–C 2.02 Å", "log10_prefactor": 13.3}, {"step": "CCHCHCHC* → CHCHC* + CHC*", "rev-vdW-DF2": [0.46, 1.47, -2.6, 0.0, 1.8], "r²SCAN+rVV10": [0.4, -3.0, -0.3, 1.6], "optB88-vdW": [0.5, 1.47, -2.6, 0.0, 1.8], "RPBE": [0.7, 1.52, -3.2, -0.5, 1.4], "bonds_at_the_saddle": "C–C 2.06 Å", "log10_prefactor": 12.9}, {"step": "Ti(N(CH3)2)* → Ti* + N(CH3)2*", "rev-vdW-DF2": [0.59, 1.03, 2.0, 3.8, 5.1], "r²SCAN+rVV10": [0.71, 1.15, 0.7, 2.8, 4.3], "optB88-vdW": [0.56, 1.03, 2.0, 3.9, 5.2], "RPBE": [0.62, 1.02, 2.1, 3.9, 5.2], "bonds_at_the_saddle": "Ti–N 2.98 Å", "log10_prefactor": 12.9}, {"step": "N(CH3)2* → CH3NCH2* + H*", "times": "3", "values": "as above"}, {"step": "CH3NCH2* → CH3NCH* + H*", "times": "3", "rev-vdW-DF2": [-0.46, 0.38, 10.7, 11.2, 11.5], "r²SCAN+rVV10": [-0.45, 0.41, 10.3, 10.8, 11.2], "optB88-vdW": [-0.46, 0.39, 10.6, 11.1, 11.4], "RPBE": [-0.34, 0.42, 10.2, 10.7, 11.2], "bonds_at_the_saddle": "C–H 1.67 Å", "log10_prefactor": 14.5}, {"step": "CH3NCH* → CH3NC* + H*", "times": "3", "rev-vdW-DF2": [-0.4, 0.25, 11.7, 12.0, 12.2], "r²SCAN+rVV10": [-0.46, 0.25, 11.7, 12.0, 12.2], "optB88-vdW": [-0.41, 0.26, 11.5, 11.9, 12.1], "RPBE": [-0.39, 0.25, 11.7, 12.0, 12.2], "bonds_at_the_saddle": "C–H 1.59 Å", "log10_prefactor": 14.2}, {"step": "CHCHC* → CHC* + CH*", "rev-vdW-DF2": [-0.46, 0.46, 8.5, 9.3, 9.9], "r²SCAN+rVV10": [-0.55, 0.45, 8.5, 9.3, 9.9], "optB88-vdW": [-0.51, 0.45, 8.6, 9.4, 9.9], "RPBE": [-0.42, 0.53, 7.8, 8.7, 9.4], "bonds_at_the_saddle": "C–C 2.00 Å", "log10_prefactor": 13.3}, {"step": "CH3NC* → CH3N* + C*", "times": "3", "rev-vdW-DF2": [-0.69, 0.81, 4.7, 6.2, 7.2], "r²SCAN+rVV10": [-0.83, 0.82, 4.6, 6.1, 7.1], "optB88-vdW": [-0.76, 0.74, 5.5, 6.8, 7.7], "RPBE": [-0.5, 0.9, 3.8, 5.4, 6.5], "bonds_at_the_saddle": "C–N 1.98 Å", "log10_prefactor": 13.3}, {"step": "CH3N* → CH2N* + H*", "times": "3", "rev-vdW-DF2": [-0.18, 0.97, 2.7, 4.3, 5.5], "r²SCAN+rVV10": [-0.17, 1.04, 2.0, 3.7], "optB88-vdW": [-0.2, 0.97, 2.7, 4.3, 5.5], "RPBE": [-0.07, 1.03, 2.1, 3.8, 5.0], "bonds_at_the_saddle": "C–H 1.57 Å", "log10_prefactor": 12.8}, {"step": "CH2N* → HCN* + H*", "times": "3", "rev-vdW-DF2": [-0.19, 0.61, 7.8, 8.7, 9.3], "r²SCAN+rVV10": [-0.18, 0.65, 7.3, 8.3, 9.0], "optB88-vdW": [-0.16, 0.66, 7.2, 8.2, 9.0], "RPBE": [-0.01, 0.76, 6.1, 7.3, 8.2], "bonds_at_the_saddle": "C–H 1.53 Å", "log10_prefactor": 14.0}, {"step": "HCN* → CH* + N*", "times": "3", "rev-vdW-DF2": [-1.24, 0.6, 7.4, 8.4, 9.2], "r²SCAN+rVV10": [-1.45, 0.62, 7.1, 8.2, 9.0], "optB88-vdW": [-1.29, 0.57, 7.6, 8.6, 9.3], "RPBE": [-1.13, 0.61, 7.2, 8.3, 9.1], "bonds_at_the_saddle": "C–N 1.85 Å", "log10_prefactor": 13.7}, {"step": "CHC* → CH* + C*", "times": "2", "rev-vdW-DF2": [-0.14, 0.9, 4.2, 5.8, 6.9], "r²SCAN+rVV10": [-0.23, 0.98, 3.3, 5.0, 6.3], "optB88-vdW": [-0.2, 0.86, 4.6, 6.1, 7.2], "RPBE": [-0.04, 0.95, 3.6, 5.3, 6.5], "bonds_at_the_saddle": "C–C 2.08 Å", "log10_prefactor": 13.7}, {"step": "CH* → C* + H*", "times": "6", "rev-vdW-DF2": [-0.02, 1.17, 1.8, 3.8, 5.1], "r²SCAN+rVV10": [-0.05, 1.23, 1.2, 3.2, 4.7], "optB88-vdW": [-0.04, 1.19, 1.6, 3.6, 5.0], "RPBE": [0.1, 1.26, 0.8, 3.0, 4.5], "bonds_at_the_saddle": "C–H 1.67 Å", "log10_prefactor": 14.0}, {"step": "2 H* → H2*", "times": "23/2", "values": "as above"}, {"step": "H2* → H2(g)", "times": "23/2", "values": "as above"}, {"step": "Ti* → Ti(s)", "values": "as above"}, {"step": "3/2 TiAl(s) → 1/2 Ti3Al(s) + Al*", "times": "1/3", "values": "as above"}, {"step": "3 Ti(s) + Al* → Ti3Al(s)", "times": "1/3", "values": "as above"}]}, "by_thermodynamics": {"about": "Each reactant's most favourable overall reaction by itself or with the film, whatever its rate, among the calculated solids and this network's gases, by rev-vdW-DF2's free energy at 300 °C.", "Ti(N(CH3)2)3Cp": {"reaction": "55 TiAl(s) + Ti(N(CH3)2)3Cp(g) → 55/2 TiAl2(s) + 3 Ti2N(s) + 23/2 TiH2(s) + 11 TiC(s)", "electronic energy, and free energy at 200, 300 and 400 °C with each gas at 1 bar, in eV": {"rev-vdW-DF2": [-38.17, -36.64, -35.91, -35.22], "r²SCAN+rVV10": [-40.41, -38.88, -38.15, -37.46], "optB88-vdW": [-38.29, -36.76, -36.03, -35.34], "RPBE": [-28.19, -26.66, -25.93, -25.24]}, "agreement": "The functionals agree on the sign at 300 °C, where they differ by up to 12.22 eV, or 36% of its mean size."}, "AlI3": {"reaction": "5/2 TiAl(s) + AlI3(g) → 7/4 TiAl2(s) + 3/4 TiI4(g)", "electronic energy, and free energy at 200, 300 and 400 °C with each gas at 1 bar, in eV": {"rev-vdW-DF2": [-0.89, -0.61, -0.55, -0.5], "r²SCAN+rVV10": [-0.98, -0.7, -0.65, -0.6], "optB88-vdW": [-0.83, -0.56, -0.5, -0.45], "RPBE": [-0.82, -0.54, -0.49, -0.44]}, "agreement": "The functionals agree on the sign at 300 °C, where they differ by up to 0.16 eV, or 29% of its mean size."}, "H2": {"reaction": "2 TiAl(s) + H2(g) → TiAl2(s) + TiH2(s)", "electronic energy, and free energy at 200, 300 and 400 °C with each gas at 1 bar, in eV": {"rev-vdW-DF2": [-1.23, -0.45, -0.31, -0.16], "r²SCAN+rVV10": [-1.34, -0.57, -0.42, -0.27], "optB88-vdW": [-1.23, -0.45, -0.31, -0.16], "RPBE": [-0.86, -0.08, 0.07, 0.22]}, "agreement": "The functionals disagree on the sign at 300 °C, where they differ by up to 0.49 eV, or 177% of its mean size."}}, "decomposition_in_the_gas": {"method": "Single points in Gaussian bases in our DFT code, on PBE0-D3(BJ) structures, for the single steps that a search with the learned potential OrbMol-v2 found likeliest. Saddles have transition-state theory's rates, and bonds that break without one a ceiling, from rejoining at every collision. The rates are for 10 Pa of the vapour in 100 Pa of N2, and are forward ones alone, so less is lost where the products rejoin. Surfaces, chains and routes of several steps aren't counted, and can be far faster. Against 5 measured rates of silanes' and aluminium alkyls' eliminations at high pressure, the rates were off by a mean factor of 18.1 in ωB97M-V, 19.8 in PBE0-D3(BJ) and 86.0 in r²SCAN-D4. As free-energy barriers, in ωB97M-V, 8 differences between them of over 0.2 eV (0.68 on average) were 29% off, and 100% had the right sign. So ωB97M-V missed our pass mark (tenfold, with differences under 50% off and 85% right in sign). No transition metal's rate was checked, nor the slowing at low pressure. These rates aren't in the simulation.", "Ti(N(CH3)2)3Cp": {"fastest_at_400_°C": "Ti(N(CH3)2)3Cp → Ti(CH3NCH2)(N(CH3)2)Cp + HN(CH3)2", "log10 of the calculated channels' forward rate per second at 200, 300 and 400 °C": {"ωB97M-V": [-1.6, 0.9, 2.6], "PBE0-D3(BJ)": [-0.1, 2.1, 3.7], "r²SCAN-D4": [-0.2, 2.0, 3.6], "ωB97M(2)": [-1.1, 1.2, 2.9], "CCSD(T)": [-1.4, 1.0, 2.8]}}, "AlI3": {"fastest_at_400_°C": "AlI3 → AlI2 + I", "log10 of a ceiling on the calculated channels' forward rate per second at 200, 300 and 400 °C": {"ωB97M-V": [-21.0, -15.3, -11.3], "PBE0-D3(BJ)": [-20.9, -15.2, -11.2], "r²SCAN-D4": [-20.4, -14.8, -10.9], "ωB97M(2)": [-22.0, -16.1, -12.0], "CCSD(T)": [-21.9, -16.1, -12.0]}, "notes_on_the_results": {"doubts": ["The splitting of Al2I6 isn't counted as decomposition. In ωB97M-V, 14.1% of the formula units in 10 Pa are single AlI3 at 100 °C, and 100% at 400 °C. The total lacks their reactions with each other, and the oligomers' own channels."]}}, "H2": {"fastest_at_400_°C": "H2 → 2 H", "log10 of a ceiling on the calculated channels' forward rate per second at 200, 300 and 400 °C": {"ωB97M-V": [-39.8, -31.6, -25.8], "PBE0-D3(BJ)": [-38.0, -30.1, -24.5], "r²SCAN-D4": [-39.4, -31.3, -25.6], "ωB97M(2)": [-39.8, -31.6, -25.8], "CCSD(T)": [-40.2, -31.9, -26.1]}}}}, "simulated_growth": {"about": "Simulated every 25 °C. Growth is the metal's atoms a nm² in the last cycle, and counts from 0.15. It's unlimited, as in chemical vapour deposition, if it's over 30 or if a dose of the precursor by itself still deposits over a quarter as much after 200 to 1,900 s of it, on the shared steps, which lack any traps or routes that this cycle's add. That deposit may then still be changing, by tenfold or more. What one reactant deposits otherwise is named at about that share, and etching is a net loss of the metal. Such rates assume an endless supply of gas. Self-limited growth needn't be saturated, since the cycle may clear the residues that stop a reactant by itself. A window is where growth is self-limited, the metal's share of the deposit is within 9 at.% of the film's, the precursor doesn't go on depositing with its residues, and no foreign solid is named. One is named only if it's favoured at the end of every dose (in unlimited growth, of the precursor's), among the elements and the incomplete set of compounds, nearly all binary, that were calculated. The face also has to hold over one atom a nm² of each of its foreign elements, even if only in whole ligands, so a solid may be favoured within a window too. Of several, the one that gains most for each of its atoms is named, though another may be more stable. All four functionals put every checked deposition from a halide, a carbonyl or RuO4 too far uphill, by about half of its enthalpy's mean size, so a lack of growth, or etching, may be false even where they agree.", "doubt": "The precursor's carbon has no sink in the model's main runs, so any that stays shuts the face, and limits the growth by assumption. A lack of deposition by the precursor alone, or a window's upper end, is therefore no sign that it's stable. In the other limit, if its carbon can also become graphite with no barrier, which may be too easy, the precursor alone still stops up to 650 °C in rev-vdW-DF2. Other residues, or fragments that don't reach bare C, can still shut the face, so that is no sign of stability either. In rev-vdW-DF2 at 350 to 400 °C a dose converts or removes nearly all of the main solid in the one layer within reach, so with a deeper reach it might go on. Near or below the simulated amounts of C* and I*, DFT's layers rebuild the face or react, so their saturation is unsure, and a real face may go on reacting.", "rev-vdW-DF2": {"outcomes": {"50 to 175 °C": "no growth of TiAl, with solid TiC favoured", "200 to 325 °C": "etching, with solid TiC favoured", "350 to 400 °C": "etching, with solid TiC favoured; a dose converts or removes nearly all of the main solid within reach, so the amounts may depend on that assumed depth", "425 to 650 °C": "etching, with solid C favoured; a dose converts or removes nearly all of the main solid within reach, so the amounts may depend on that assumed depth"}, "°C": [100, 150, 200, 250, 300, 350, 400], "Ti in a cycle": [-0.006, -0.025, -0.24, -0.45, -0.89, -7.5, -7.5], "Al in a cycle": [0.0064, -0.025, -0.24, -0.45, -0.89, -7.5, -7.5], "Ti from the precursor alone, with no sink for its carbon": [0, 0, 0, 0, 0, 0, 0], "Ti from the precursor alone, if its residues can form solids, and its carbon graphite, with no barrier": [0, 0, 0, 0.011, 0, 0, 0], "C left in broken ligands by its first dose": [5.1, 4.0, 3.5, 3.2, 2.6, 2.1, 1.9], "at_175_°C_where_the_cycles_give_no_growth": {"left_on_each_nm2": {"H*": 4.5, "AlI*": 3.1, "C*": 0.84}}}, "r²SCAN+rVV10": {"outcomes": {"50 to 225 °C": "no growth of TiAl, with solid TiC favoured", "250 to 350 °C": "etching, with solid TiC favoured", "375 to 400 °C": "no growth of TiAl, with solid TiC favoured", "425 to 450 °C": "etching, with solid TiC favoured", "475 to 500 °C": "etching, with solid TiC favoured; a dose converts or removes nearly all of the main solid within reach, so the amounts may depend on that assumed depth", "525 to 650 °C": "etching, with solid C favoured; a dose converts or removes nearly all of the main solid within reach, so the amounts may depend on that assumed depth"}, "°C": [100, 150, 200, 250, 300, 350, 400], "Ti in a cycle": [0, 0, -0.043, -0.22, -0.33, -0.19, -0.13], "Al in a cycle": [0, 0, -0.043, -0.22, -0.33, -0.19, -0.13], "Ti from the precursor alone, with no sink for its carbon": [0, 0, 0, 0, 0, 0, 0], "Ti from the precursor alone, if its residues can form solids, and its carbon graphite, with no barrier": [0, 0, 0, 0, 0, 0.0061, 0], "C left in broken ligands by its first dose": [4.8, 6.0, 4.0, 3.5, 2.8, 2.0, 1.7]}, "optB88-vdW": {"outcomes": {"50 to 150 °C": "no growth of TiAl, with solid TiC favoured", "175 to 275 °C": "etching, with solid TiC favoured", "300 to 350 °C": "etching, with solid TiC favoured; a dose converts or removes nearly all of the main solid within reach, so the amounts may depend on that assumed depth", "375 to 650 °C": "etching, with solid C favoured; a dose converts or removes nearly all of the main solid within reach, so the amounts may depend on that assumed depth"}, "°C": [100, 150, 200, 250, 300, 350, 400], "Ti in a cycle": [-0.0082, -0.054, -0.37, -0.59, -3.6, -7.5, -7.5], "Al in a cycle": [0.0075, -0.054, -0.37, -0.59, -3.6, -7.5, -7.5], "Ti from the precursor alone, with no sink for its carbon": [0, 0, 0, 0, 0, 0, 0], "Ti from the precursor alone, if its residues can form solids, and its carbon graphite, with no barrier": [0, 0, 0, 0, 0.0065, 0, 0], "C left in broken ligands by its first dose": [3.7, 5.6, 5.1, 4.3, 3.7, 3.0, 2.3], "at_150_°C_where_the_cycles_give_no_growth": {"left_on_each_nm2": {"H*": 4.3, "AlI*": 3.6, "AlI2*": 1.3, "Ti(CH3NCH2)(N(CH3)2)*": 0.95}}}, "RPBE": {"outcomes": {"50 to 200 °C": "no growth of TiAl", "225 to 250 °C": "etching", "275 to 650 °C": "etching; a dose converts or removes nearly all of the main solid within reach, so the amounts may depend on that assumed depth"}, "°C": [100, 150, 200, 250, 300, 350, 400], "Ti in a cycle": [0, -0.0086, -0.084, -0.93, -7.5, -7.5, -7.5], "Al in a cycle": [0, -0.0084, -0.084, -0.93, -7.5, -7.5, -7.5], "Ti from the precursor alone, with no sink for its carbon": [0, 0, 0, 0, 0, 0, 0], "Ti from the precursor alone, if its residues can form solids, and its carbon graphite, with no barrier": [0, 0, 0, 0, 0, 0, 0], "C left in broken ligands by its first dose": [0, 0, 0, 0, 0, 0, 0], "at_200_°C_where_the_cycles_give_no_growth": {"left_on_each_nm2": {"AlI*": 2.8, "Al*": 0.76, "H*": 0.38}}}, "rev-vdW-DF2, if every adsorbate crowds every other": {"50 °C": "no growth of TiAl, with solid TiH2 favoured", "75 to 250 °C": "no growth of TiAl, with solid TiC favoured", "275 to 325 °C": "etching, with solid TiC favoured", "350 to 450 °C": "etching, with solid TiC favoured; a dose converts or removes nearly all of the main solid within reach, so the amounts may depend on that assumed depth", "475 to 650 °C": "etching, with solid C favoured; a dose converts or removes nearly all of the main solid within reach, so the amounts may depend on that assumed depth"}, "rev-vdW-DF2, if a metal atom can join or leave the film with one halogen, as at a kink": {"50 to 150 °C": "no growth of TiAl, with solid TiC favoured", "175 to 300 °C": "etching, with solid TiC favoured", "325 °C": "etching, with solid TiC favoured; a dose converts or removes nearly all of the main solid within reach, so the amounts may depend on that assumed depth", "350 to 650 °C": "etching, with solid C favoured; a dose converts or removes nearly all of the main solid within reach, so the amounts may depend on that assumed depth"}}, "one_simulated_cycle": {"about": "Cycle 100 of rev-vdW-DF2's simulation at 400 °C, on each nm². Only the largest amounts are given.", "doses": [{"dose": "Ti(N(CH3)2)3Cp", "gases_given_off_less_taken_up": {"H2(g)": 0.013}, "left_after_its_purge": {"C*": 2.5, "N*": 0.69, "Ti*": 0.071}, "change_in_solids": {"TiAl(s)": -0.21, "TiAl2(s)": 0.064}}, {"dose": "AlI3", "gases_given_off_less_taken_up": {"AlI(g)": 27, "AlI3(g)": -20, "TiI3(g)": 5.5, "TiI4(g)": 2.0, "I2(g)": 0.27, "I(g)": 0.046, "AlHI2(g)": 0.014}, "left_after_its_purge": {"I*": 6.5, "C*": 2.5, "N*": 0.69}, "change_in_solids": {"TiAl(s)": -7.3, "TiAl2(s)": -0.064}}, {"dose": "H2", "gases_given_off_less_taken_up": {"HI(g)": 6.4, "H2(g)": -3.2}, "left_after_its_purge": {"C*": 2.5, "N*": 0.69}, "change_in_solids": {}}], "atoms_still_piling_up_in_each_cycle": {"C": 0.0058}}, "simulated_window_up_to_400_°C": {"rev-vdW-DF2": "none", "r²SCAN+rVV10": "none", "optB88-vdW": "none", "RPBE": "none", "agreement": "No functional has one.", "rev-vdW-DF2, if every adsorbate crowds every other": "none", "rev-vdW-DF2, if the steps whose tops weren't found have no barrier": "none", "rev-vdW-DF2, if a metal atom can join or leave the film with one halogen, as at a kink": "none"}}